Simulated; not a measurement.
{"subject": "A step of wet etching: the Si–H bond of SiH(SiH₃)₂–H, attacked in water by HO₂⁻, as an oxidant, with no further water molecules", "context": "The cluster is a free molecule that stands for one site of silicon, with no lattice to hold it. The etchant is met in the SC-1 clean. Clusters and etchants are crossed systematically, so this needn't be a workable etch, and one step's rate isn't a film's etch rate.", "cluster_smiles": "[SiH3][SiH:1]([SiH3])[H:2]", "etchant_smiles": "[O-:3][OH:4]", "numbered_atoms": "1 is the centre, 2 leaves it, and 3 or an atom like it attacks, and parts from 4. Protons on N, O, S and halogens are free to move, so the names are of the starting forms.", "total_charge": -1, "method": {"search": "A learned potential (OrbMol-v2), with a correction for the solvent that we fitted to DFT, searched at random for the complexes, intermediates and saddles, with protons passing directly or by way of the other molecules. It kept only paths on which the named etchant breaks the named bond, though a water may bind the centre too, and which leave the cluster's other bonds whole. So an attack by another of the molecules, on another bond or on a capping group may be faster. Most of that search ran on a quicker network that we taught to copy the potential, which then refined the lowest. All structures are closed shells, so no path by way of radicals, or of the solid's own electrons and holes, was searched.", "structures_and_vibrations": "B3LYP-D4 in PySCF, in a C-PCM continuum of water with SMD's radii (but at least 2 Å for metals), then converged the lowest candidates, followed each saddle downhill to both its ends by relaxations in short steps, and gave the vibrations, by differences of its forces. Its basis is def2-SVP on H to F, and def2-TZVP on heavier atoms without the main groups' f functions, with diffuse functions on N, chalcogens and halogens. Every structure, vibration and energy here is from DFT or beyond. ", "energies": "Final energies are single points by PySCF, in the def2-TZVPD basis with density fitting, in SMD's continuum of water at 25 °C, with SMD18's radii for Br and I and at least 2 Å for each metal. Elements past Kr have def2's scalar-relativistic core potentials, and there is no other relativity, no spin–orbit coupling and no counterpoise correction. The second continuum is C-PCM, with 1.2 times the van der Waals radii (1.32 Å for H, and at least 2.4 Å for metals) and no surface tensions. The values in a vacuum are on the same structures. There most ions with two or more negative charges don't bind their last electrons, which only the basis holds in. CCSD(T) is a composite estimate of its basis limit in a vacuum, with ωB97M-V's solvation energy added: Hartree–Fock in quadruple zeta, MP2's correlation extrapolated from triple and quadruple zeta (both by PySCF), and Psi4's DLPNO-CCSD(T) less its local MP2 in triple zeta, with its normal cut-offs, but for a tight one on pairs and looser ones on triples. The bases are jun-cc-pV(n+d)Z for H, B to F and Al to Cl, cc-pwCVnZ for the d block, and aug-cc-pwCVnZ less its highest diffuse shell for the heavier p block, with core potentials from Cu on. The d block's outer cores and the heavier p block's d shells are correlated, and other cores are frozen. On 14 small reactions of ours, the local approximation was 0.014 eV (0.6% of their mean size) from canonical CCSD(T) on average, and at most 0.04 eV (3%), and bound every complex a little too weakly.", "charges_and_bond_orders": "Charges, Wiberg's bond orders (both in intrinsic atomic orbitals) and frontier levels are ωB97M-V's in SMD. Atoms are numbered by their lines in that point's own structure, and angles are in degrees.", "free_energies": "A free energy adds to each method's energy the zero-point and thermal terms of a rigid rotor and harmonic oscillator, with Grimme's free-rotor entropy for soft modes, at 1 mol/L. Each state is the lowest arrangement that was found for it, with no symmetry number or entropy of conformers, so values are for one bond. Changes of conformer and of hydrogen bonds, the moves of protons away from an intermediate's centre or within the reactants' and products' complexes, and a metal's uptake of water are all taken to be fast.", "barriers_and_rates": "The barrier is the largest rise in free energy along the path, from the separate reactants, their complex, or any intermediate that is reached before that rise's top. B3LYP-D4, with estimated thermal terms, judges which minima off the path are so reached. But where such a minimum seemed deep enough to raise the barrier, and its way in lay within about 30 kJ/mol of that top, ωB97M-V at 25 °C settles it for all methods. Every method's barrier is along the path that is lowest by ωB97M-V, which needn't be its own lowest. Rates are Eyring's, with no tunnelling or recrossing. The continuum is that of pure water at 25 °C at every temperature, which is a rough stand-in for a hot or concentrated bath, and its own entropy is counted in the energy. Bringing molecules together costs a gas's entropy here, so a barrier from the separate reactants probably grows too fast with temperature, by roughly 15 kJ/mol in 100 K, and these rates give no reliable activation energy."}, "known_errors": "These calculations missed their check against measurements, in every method. On 31 measured rates of molecules in water, ωB97M-V's barriers are 13 kJ/mol (17%) off on average, which is over a hundredfold in rate. It orders 49 of 53 clearly different pairs of molecules' rates rightly, but its differences are about as far off as the measured ones are large. Against 19 etch rates of Si, Ge and their compounds, each taken as one site's barrier, it's 27 kJ/mol (30%) off, and orders only 16 of 21 clear pairs rightly, so it doesn't predict selectivities. Its 22 activation energies are 30 kJ/mol (51%) too low on average. No molecule tested an oxidation, fluoride's attack on Si, or any bond of Si or Ge but Si–O, and nothing tested HfO₂, ZrO₂, a low-k film or any III–V compound but AlN. For Si–Si and Si–H bonds, ωB97M-V's barriers are 4 kJ/mol (5%) off on average against five etch rates of silicon, in baths with no oxidant. The continuum alone hydrates a small ion too weakly, so with few waters the separate reactants lie too high, by tens of kJ/mol where there are none, and the levels above them are too low. The barrier can still be much higher, with so little water to carry a proton or hydrate the group that leaves. In our oxidations by peroxides, ωB97M-V is on average 14 kJ/mol (about 12% of the barrier) above CCSD(T) at 100 highest saddles whose O–O is over 1.7 Å, by up to 49, but on average level with it at 292 shorter ones. So a barrier with a long O–O is probably too high, and its choice between two mechanisms with unlike O–O lengths is unreliable. The products' complex is the lowest oxidised form that was found, which may lie further steps beyond the last saddle. In our own tests, three new searches in place of the one, with an earlier and less thorough way of following them up, moved 102 barriers by 4 kJ/mol (6%) on average, 13 of them by over 10, and by at most 26. Converging and vibrating the structures again in a triple-zeta basis on every atom moved 21 smaller cases' barriers by 1.2 kJ/mol (1.4%) on average, and by at most 4. The forces leave out the grid's response. Adding it, on a finer grid, moved 34 structures' free energies by 0.3 kJ/mol on average (0.4% of a typical barrier), and by at most 3.", "separate_reactants": {"about": "The zero of every level is the cluster alone at 1 mol/L, and the etchant together with its waters at 1 mol/L, each in the continuum.", "cluster": {"centre": "Si2", "centre's_charge": 0.2, "centre's_neighbours": [{"atoms": "Si2–H7", "group": "H, which leaves", "length_ang": 1.489, "bond_order": 0.96, "charge": -0.11}, {"atoms": "Si2–Si1", "group": "SiH₃", "length_ang": 2.347, "bond_order": 1.01, "charge": 0.4, "angle_from_the_leaving_atom": 110}, {"atoms": "Si2–Si3", "group": "SiH₃", "length_ang": 2.348, "bond_order": 1.01, "charge": 0.4, "angle_from_the_leaving_atom": 110}, {"atoms": "Si2–H8", "group": "H", "length_ang": 1.489, "bond_order": 0.96, "charge": -0.11, "angle_from_the_leaving_atom": 108}], "highest_filled_eV": -9.796, "lowest_empty_eV": 1.121}, "etchant_with_its_waters": {"molecules": "HO₂⁻", "highest_filled_eV": -8.118}}, "mechanism": "oxidation in several steps", "lowest_path_found": [{"point": "the reactants' complex", "molecules": "Si₃H₈ + HO₂⁻", "free_energy_at_25_C_kJ_per_mol": {"ωB97M-V": 23.7, "PBE0-D3(BJ)": 24.4, "r²SCAN-D4": 22.5, "LC-ωPBE-D3(BJ)": 25.8, "CCSD(T)": 24.8, "ωB97M-V in C-PCM": 29.1}, "energy_without_thermal_terms_by_ωB97M-V_kJ_per_mol": -11.2, "centre": "Si2", "centre's_charge": 0.2, "centre's_neighbours": [{"atoms": "Si2–H4", "group": "H, which leaves", "length_ang": 1.49, "bond_order": 0.96, "charge": -0.12}, {"atoms": "Si2–Si1", "group": "SiH₃", "length_ang": 2.347, "bond_order": 1.01, "charge": 0.4, "angle_from_the_leaving_atom": 109}, {"atoms": "Si2–Si3", "group": "SiH₃", "length_ang": 2.347, "bond_order": 1.01, "charge": 0.4, "angle_from_the_leaving_atom": 109}, {"atoms": "Si2–H10", "group": "H", "length_ang": 1.487, "bond_order": 0.96, "charge": -0.11, "angle_from_the_leaving_atom": 108}]}, {"point": "saddle 1", "what": "Between the two ends of its descents, Si2–O5 forms.", "unstable_mode_per_cm": "42i", "that_mode_mostly_changes": ["Si2–O5"], "free_energy_at_25_C_kJ_per_mol": {"ωB97M-V": 21.9, "PBE0-D3(BJ)": 25.6, "r²SCAN-D4": 17.7, "LC-ωPBE-D3(BJ)": 29.4, "CCSD(T)": 25.8, "ωB97M-V in C-PCM": 7.6}, "energy_without_thermal_terms_by_ωB97M-V_kJ_per_mol": -23.2, "note": "By ωB97M-V, with the thermal terms, it lies under a neighbouring minimum, and so is no barrier from that side.", "centre": "Si2", "centre's_charge": 0.26, "centre's_neighbours": [{"atoms": "Si2–H4", "group": "H, which leaves", "length_ang": 1.487, "bond_order": 0.95, "charge": -0.13}, {"atoms": "Si2–Si1", "group": "SiH₃", "length_ang": 2.334, "bond_order": 1.0, "charge": 0.4, "angle_from_the_leaving_atom": 114}, {"atoms": "Si2–Si3", "group": "SiH₃", "length_ang": 2.328, "bond_order": 1.0, "charge": 0.41, "angle_from_the_leaving_atom": 113}, {"atoms": "Si2–O5", "group": "O(O)", "length_ang": 2.52, "bond_order": 0.1, "charge": -0.72, "hydrogen_bonds_accepted": 0, "angle_from_the_leaving_atom": 71}, {"atoms": "Si2–H10", "group": "H", "length_ang": 1.511, "bond_order": 0.89, "charge": -0.19, "angle_from_the_leaving_atom": 102}]}, {"point": "intermediate 1", "what": "an adduct", "molecules": "Si₃H₉O₂⁻", "free_energy_at_25_C_kJ_per_mol": {"ωB97M-V": -8.3, "PBE0-D3(BJ)": -7.7, "r²SCAN-D4": -17.0, "LC-ωPBE-D3(BJ)": 1.3, "CCSD(T)": -3.7, "ωB97M-V in C-PCM": -34.4}, "energy_without_thermal_terms_by_ωB97M-V_kJ_per_mol": -52.3, "centre": "Si2", "centre's_charge": 0.42, "centre's_neighbours": [{"atoms": "Si2–H4", "group": "H, which leaves", "length_ang": 1.583, "bond_order": 0.73, "charge": -0.3}, {"atoms": "Si2–Si1", "group": "SiH₃", "length_ang": 2.363, "bond_order": 0.92, "charge": 0.33, "angle_from_the_leaving_atom": 87}, {"atoms": "Si2–Si3", "group": "SiH₃", "length_ang": 2.348, "bond_order": 0.96, "charge": 0.33, "angle_from_the_leaving_atom": 89}, {"atoms": "Si2–O5", "group": "O(O)", "length_ang": 1.88, "bond_order": 0.38, "charge": -0.62, "hydrogen_bonds_accepted": 0, "angle_from_the_leaving_atom": 173}, {"atoms": "Si2–H10", "group": "H", "length_ang": 1.505, "bond_order": 0.89, "charge": -0.18, "angle_from_the_leaving_atom": 92}]}, {"point": "saddle 2", "what": "Between the two ends of its descents, H4–O5 forms, Si2–H4 breaks and O5–O6 breaks.", "unstable_mode_per_cm": "702i", "that_mode_mostly_changes": ["H4–O5", "O5–O6"], "free_energy_at_25_C_kJ_per_mol": {"ωB97M-V": 55.8, "PBE0-D3(BJ)": 34.2, "r²SCAN-D4": -0.8, "LC-ωPBE-D3(BJ)": 78.5, "CCSD(T)": 38.8, "ωB97M-V in C-PCM": 30.8}, "energy_without_thermal_terms_by_ωB97M-V_kJ_per_mol": 21.0, "centre": "Si2", "centre's_charge": 0.55, "centre's_neighbours": [{"atoms": "Si2–H4", "group": "H, which leaves", "length_ang": 1.642, "bond_order": 0.47, "charge": -0.17}, {"atoms": "Si2–Si1", "group": "SiH₃", "length_ang": 2.36, "bond_order": 0.93, "charge": 0.32, "angle_from_the_leaving_atom": 92}, {"atoms": "Si2–Si3", "group": "SiH₃", "length_ang": 2.359, "bond_order": 0.94, "charge": 0.32, "angle_from_the_leaving_atom": 94}, {"atoms": "Si2–O5", "group": "O(O)", "length_ang": 1.731, "bond_order": 0.59, "charge": -0.61, "hydrogen_bonds_accepted": 0, "angle_from_the_leaving_atom": 60}, {"atoms": "Si2–H10", "group": "H", "length_ang": 1.518, "bond_order": 0.79, "charge": -0.23, "angle_from_the_leaving_atom": 157}], "other_changing_bonds": [{"atoms": "H4–O5", "length_ang": 1.691, "bond_order": 0.24}, {"atoms": "O5–O6", "length_ang": 1.727, "bond_order": 0.7}]}, {"point": "the products' complex", "molecules": "Si₃H₇O⁻ + H₂O", "free_energy_at_25_C_kJ_per_mol": {"ωB97M-V": -424.2, "PBE0-D3(BJ)": -424.3, "r²SCAN-D4": -431.2, "LC-ωPBE-D3(BJ)": -422.8, "CCSD(T)": -436.7, "ωB97M-V in C-PCM": -441.4}, "energy_without_thermal_terms_by_ωB97M-V_kJ_per_mol": -470.0, "centre": "Si2", "centre's_charge": 0.76, "centre's_neighbours": [{"atoms": "Si2–H4", "group": "H(O), which leaves", "length_ang": 3.885, "bond_order": 0, "charge": 0.39}, {"atoms": "Si2–Si1", "group": "SiH₃", "length_ang": 2.368, "bond_order": 0.91, "charge": 0.28}, {"atoms": "Si2–Si3", "group": "SiH₃", "length_ang": 2.366, "bond_order": 0.92, "charge": 0.29}, {"atoms": "Si2–O5", "group": "O", "length_ang": 1.604, "bond_order": 0.97, "charge": -1.15, "hydrogen_bonds_accepted": 1}, {"atoms": "Si2–H10", "group": "H", "length_ang": 1.507, "bond_order": 0.85, "charge": -0.21}]}], "barrier": {"at_25_C_kJ_per_mol": {"ωB97M-V": 64.0, "PBE0-D3(BJ)": 41.9, "r²SCAN-D4": 22.5, "LC-ωPBE-D3(BJ)": 78.5, "CCSD(T)": 42.4, "ωB97M-V in C-PCM": 65.2}, "range_over_the_methods_kJ_per_mol": 56.0, "that_range_as_percent_of_ωB97M-V's_barrier": 87, "by_ωB97M-V_it_runs": "from intermediate 1 to saddle 2", "its_parts_by_ωB97M-V_kJ_per_mol": {"energy_in_a_vacuum": 78.8, "the_continuum": -5.6, "zero_point_energy": -7.9, "thermal_enthalpy": 0.1, "minus_T_times_entropy": -1.5}, "the_same_rise_by_the_structures'_B3LYP-D4_kJ_per_mol": 37.8}, "rates": [{"celsius": 25, "barrier_by_ωB97M-V_kJ_per_mol": 64.0, "log10_of_the_rate_per_second_with_1_mol_per_L_of_etchant": {"ωB97M-V": 1.6, "PBE0-D3(BJ)": 5.4, "r²SCAN-D4": 8.9, "LC-ωPBE-D3(BJ)": -1.0, "CCSD(T)": 5.4, "ωB97M-V in C-PCM": 1.4}, "log10_of_the_dilute_rate_constant_from_the_separate_reactants_by_ωB97M-V_L_per_mol_s": 3.0}, {"celsius": 80, "barrier_by_ωB97M-V_kJ_per_mol": 64.0, "log10_of_the_rate_per_second_with_1_mol_per_L_of_etchant": {"ωB97M-V": 3.4, "PBE0-D3(BJ)": 6.7, "r²SCAN-D4": 8.7, "LC-ωPBE-D3(BJ)": 0.2, "CCSD(T)": 6.1, "ωB97M-V in C-PCM": 3.2}}], "net_reaction": {"about": "That bond's reaction with the neutral reagent, between separate molecules in the continuum with no explicit water, each at 1 mol/L but for water, which is pure. The path's own products may differ from these, as by taking up water. Against eight measured equilibria, ωB97M-V's net reactions are 28 kJ/mol (109%) too favourable for the four in which HF replaces a borate's OH, and 6 (47%) off on average for the rest.", "smiles": "OO + [SiH3][SiH2][SiH3] >> O + O[SiH]([SiH3])[SiH3]", "free_energy_at_25_C_kJ_per_mol": {"ωB97M-V": -398.8, "PBE0-D3(BJ)": -393.0, "r²SCAN-D4": -395.1, "LC-ωPBE-D3(BJ)": -399.4, "CCSD(T)": -409.6, "ωB97M-V in C-PCM": -396.2}, "energy_without_thermal_terms_by_ωB97M-V_kJ_per_mol": -415.7}, "other_saddles_or_held_points": {"about": "These are the structures' own B3LYP-D4 energies, with no thermal terms, above the reactants' complex. None is on the paths above.", "list": [{"between": ["intermediate 1", "a side reaction's product"], "is_a_saddle": true, "energy_kJ_per_mol": -4.9, "changing_bonds_ang": ["Si–O 2.92", "Si–O 2.52"]}, {"between": ["the reactants' complex", "a side reaction's product"], "is_a_saddle": true, "energy_kJ_per_mol": 4.7, "changing_bonds_ang": ["Si–O 3.29"]}]}, "starts_in_the_search": 12201, "series": ["Si–H, with H or SiH₃ on the centre, in which what changes is the number of SiH₃ groups on the centre", "MH–H with two M′H₃ groups, in which what changes is the elements M and M′", "SiH(SiH₃)₂–H with each etchant"], "structures_ang": {"the separate cluster": ["Si 0.111 -1.782 0.814", "Si -0.860 0.305 0.353", "Si 0.521 1.559 -1.073", "H 0.327 -2.533 -0.451", "H 1.427 -1.596 1.481", "H -0.759 -2.597 1.703", "H -2.189 0.105 -0.289", "H -1.071 1.049 1.626", "H -0.070 2.893 -1.359", "H 0.709 0.839 -2.360", "H 1.854 1.757 -0.445"], "the reactants' complex": ["Si 0.894 0.185 1.788", "Si -0.617 1.279 0.364", "Si -1.899 -0.281 -0.833", "H -1.528 2.125 1.186", "O 2.052 -0.152 -2.178", "O 2.024 -1.606 -1.881", "H 0.148 -0.562 2.836", "H 1.807 1.149 2.457", "H 1.718 -0.790 1.025", "H 0.116 2.172 -0.572", "H -1.025 -1.234 -1.563", "H -2.787 0.398 -1.814", "H -2.750 -1.054 0.111", "H 1.847 -1.631 -0.927"], "saddle 1": ["Si -0.731 -1.790 0.699", "Si -1.010 -0.010 -0.786", "Si 0.972 1.097 -1.304", "H -2.112 0.913 -0.408", "O -0.335 1.234 1.299", "O 0.823 0.977 2.177", "H 0.663 -1.852 1.214", "H -1.005 -3.115 0.066", "H -1.647 -1.675 1.866", "H -1.519 -0.616 -2.074", "H 0.785 2.573 -1.354", "H 2.042 0.799 -0.310", "H 1.541 0.700 -2.629", "H 1.531 0.766 1.544"], "intermediate 1": ["Si 1.775 -0.346 -1.347", "Si 0.246 0.532 0.225", "Si -2.043 0.165 -0.154", "H 0.161 1.819 -0.692", "O 0.544 -1.035 1.219", "O -0.177 -1.019 2.495", "H 1.152 -0.254 -2.702", "H 2.273 -1.748 -1.209", "H 2.995 0.516 -1.406", "H 0.621 1.349 1.432", "H -2.303 0.123 -1.625", "H -2.640 -1.084 0.408", "H -2.879 1.292 0.364", "H 0.275 -0.312 2.991"], "saddle 2": ["Si 0.991 1.508 -1.057", "Si -0.202 0.028 0.341", "Si 0.055 -2.080 -0.685", "H -1.622 0.344 -0.421", "O -1.599 0.465 1.265", "O -1.421 0.531 2.982", "H 0.789 2.937 -0.665", "H 0.555 1.407 -2.481", "H 2.469 1.282 -1.039", "H 0.764 -0.094 1.505", "H -0.356 -2.060 -2.120", "H -0.780 -3.133 -0.030", "H 1.462 -2.582 -0.641", "H -1.106 1.448 3.045"], "the products' complex": ["Si 1.574 0.749 -0.390", "Si -0.526 -0.266 -0.793", "Si -0.385 -2.396 0.227", "H -0.852 2.700 1.696", "O -1.770 0.609 -0.280", "O -1.245 2.907 0.836", "H 1.797 1.003 1.064", "H 2.698 -0.119 -0.851", "H 1.735 2.062 -1.081", "H -0.533 -0.551 -2.272", "H -1.618 -3.214 0.025", "H -0.189 -2.288 1.703", "H 0.757 -3.200 -0.300", "H -1.444 2.004 0.417"]}, "run_times": ["search by a learned potential (OrbMol-v2) plus a model of solvation, 3 runs (11 to 14 atoms): 17 to 728 s each on 16 vCPUs (AMD EPYC).", "convergence of saddles, with the descents to their ends, by B3LYP-D4 in C-PCM water, in PySCF, 7 runs (14 atoms): 55 to 1,192 s each on 4 vCPUs (AMD EPYC, Intel Xeon).", "relaxation of the lowest candidates by B3LYP-D4 in C-PCM water, in PySCF, 9 runs (3 to 14 atoms): 15 to 219 s each on 4 vCPUs (AMD EPYC).", "vibrations by B3LYP-D4 in C-PCM water, in PySCF, 5 runs (14 atoms): 89 to 147 s each on 16 vCPUs (AMD EPYC, Intel Xeon).", "def2-TZVPD single points in PySCF, in four functionals in SMD water, and in ωB97M-V also in C-PCM and a vacuum, 11 runs (3 to 14 atoms): 17 to 216 s each on 4 vCPUs (AMD EPYC, Intel Xeon).", "vibrations by B3LYP-D4 in C-PCM water, in PySCF, 5 runs (3 to 12 atoms): 7 to 205 s each on 4 vCPUs (AMD EPYC).", "search by a learned potential (OrbMol-v2) plus a model of solvation, 3 runs (3 to 4 atoms): 10 to 60 s each on 4 vCPUs (AMD EPYC)."]}